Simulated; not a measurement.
{"formula": "Tl3LaPu2Te6", "space_group": "C2/m", "property": "orbital make-up of the electronic states", "method": {"name": "r²SCAN+rVV10, with Löwdin's projections of the states", "program": "our DFT code", "known_error": "In our tests on 61 crystals, our DFT code and VASP agreed within 0.05 eV on a centre and 1 point on a share nine times in ten, but another choice of orbitals often changes a share by 10 to 60% of itself, and typically moves a centre by 0.1 eV, or by 0.3 for an early metal's d and 0.7 for a metal's p."}, "notes": ["Our DFT code projects the states on free atoms' orbitals, made orthogonal by Löwdin's method, and our own script averages over energy, so counts and shares are approximate.", "A shell's centre is the mean energy of the middle 80% of its filled states, over all its element's atoms, and its marks are the means around their 10% and 90% points. Its count includes its share of the bonds, so a formally empty shell has one too.", "Energies are from the valence-band top, and states are counted down to −12 eV, or −17 for Tl 6s, Tl 6p, La 5d, Pu 6d, Te 5s and Te 5p. A shell may have gaps between its marks, so its centre is a mean and needn't be a level. Weight in a distant band can pull a mark far out, and the centre too.", "In reality the 5f states of Pu are much changed by spin–orbit coupling and by correlation, which are left out, so their figures are only a rough guide.", "The shares of the highest filled and the lowest empty state are means over any states that are degenerate with them. Those within 0.3 eV can differ, since a flatter band nearby can outweigh that state.", "The rest of the states lies in shells that aren't named, such as most elements' outer s, or in no orbital, as between the atoms. Most metals' empty p shells aren't projected on, so their neighbours' counts and shares take in part of that weight.", "The d shells of La and Pu are wide enough to take in part of the neighbours' states, so their weight in the filled states can be too high.", "The f shell of La is empty in the free atom, so its count is mixed in from other states, and its weight in the filled states depends much on the projection.", "These states are calculated without spin–orbit coupling, which would split Te 5p and Tl 6p.", "The remaining notes are on the crystal's structure and ground state.", "A partly filled 5f shell has several states in r²SCAN, and a calculation can end in one that is up to 0.1 eV per atom above the lowest, with another gap and another ranking of the magnetic orders.", "With moments on an open 5f shell, the gap in r²SCAN+rVV10 was typically one to two thirds of HSE06's in our tests, both without spin–orbit coupling, which may narrow them.", "r²SCAN+rVV10 can choose the wrong magnetic order, or give one to a crystal that really has none."], "caution": "The crystal's structure or ground state is in some doubt; see the notes after the results.", "structure": {"cell": {"a": 7.866, "b": 13.769, "c": 8.44, "beta": 108.44}, "sites": [["Tl", "2a", 0, 0, 0], ["Tl", "4g", 0, 0.335, 0], ["La", "2d", 0, 0.5, 0.5], ["Pu", "4h", 0, 0.1672, 0.5], ["Te", "4i", 0.2322, 0, 0.719], ["Te", "8j", 0.244, 0.3304, 0.722]], "relaxed_in": "r²SCAN+rVV10", "starting_structure": "a calculated one from the Alexandria database"}, "values": {"filled_shells": {"Tl 6s": {"electrons_per_atom": 1.9, "centre_eV": -4.71, "lower_mark_eV": -5.7, "upper_mark_eV": -1.1}, "Tl 6p": {"electrons_per_atom": 1.0, "centre_eV": null, "lower_mark_eV": null, "upper_mark_eV": -1.4}, "La 5d": {"electrons_per_atom": 1.8, "centre_eV": null, "lower_mark_eV": null, "upper_mark_eV": -1.0}, "La 4f": {"electrons_per_atom": 0.2, "centre_eV": -1.31, "lower_mark_eV": -3.9, "upper_mark_eV": -0.4}, "Pu 6d": {"electrons_per_atom": 2.1, "centre_eV": null, "lower_mark_eV": null, "upper_mark_eV": -1.2}, "Pu 5f": {"electrons_per_atom": 5.3, "centre_eV": -0.78, "lower_mark_eV": -1.7, "upper_mark_eV": -0.3}, "Te 5s": {"electrons_per_atom": 1.6, "centre_eV": -10.47, "lower_mark_eV": -11.2, "upper_mark_eV": -9.2}, "Te 5p": {"electrons_per_atom": 4.4, "centre_eV": -1.98, "lower_mark_eV": -3.6, "upper_mark_eV": -0.9}}, "shares_within_0.3_eV_of_the_valence_band_top_percent": {"Pu 5f": 74, "Te 5p": 19, "Tl 6s": 3, "La 5d": 1, "Pu 6d": 1, "La 4f": 1, "Tl 6p": 1, "the rest": 1}, "shares_within_0.3_eV_of_the_conduction_band_bottom_percent": {"Pu 5f": 87, "Te 5p": 7, "Pu 6d": 1, "Tl 6p": 1, "La 5d": 1, "the rest": 1}, "shares_of_the_highest_filled_state_percent": {"Pu 5f": 40, "Te 5p": 40, "Tl 6s": 15, "La 4f": 2, "Te 5s": 1, "the rest": 1}, "shares_of_the_lowest_empty_state_percent": {"Pu 5f": 93, "Tl 6p": 2, "Te 5p": 2, "Pu 6d": 1}}, "ground_state": {"method": "r²SCAN+rVV10", "program": "our DFT code", "energy_above_hull_meV_per_atom": 0, "magnetic_order": "antiferromagnetic"}, "notes_on_the_results": {"notes": ["Part of Tl 6p lies far down, among the s bands, which pull its lower mark down to −10.5 eV, and can pull its centre too, which comes out at −3.60 eV, so neither is given as a value.", "Part of La 5d lies far down, among the s bands, which pull its lower mark down to −8.8 eV, and can pull its centre too, which comes out at −2.57 eV, so neither is given as a value.", "Part of Pu 6d lies far down, among the s bands, which pull its lower mark down to −10.5 eV, and can pull its centre too, which comes out at −3.40 eV, so neither is given as a value.", "The remaining notes are on the crystal's structure and ground state.", "The ground state's moments on plutonium are the spins alone, without the orbital moments that spin–orbit coupling brings. The real moments on plutonium, and their order, may be quite different, or they may vanish.", "The ground state's band edges weren't searched for again with spin–orbit coupling, so its gap with that may be too wide."]}, "run_times": {"this_property": ["Our DFT code, r²SCAN+rVV10 single point with density of states (24 atoms, 36 k-points, 252-point k-mesh for the density of states, spin-polarised): 6.3 min on 16 vCPUs (Intel Xeon)."]}}